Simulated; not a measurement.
{"formula": "Ni2Pt3Au", "space_group": "P4/mmm", "property": "Bader charges", "method": {"name": "r²SCAN, with Bader's analysis of the density", "program": "our DFT code", "known_error": "In our tests on over 100 crystals, our DFT code's and VASP's mean charges of an element differed by 0.01 e in the median, and by about 0.3 e at most, in perchlorates, where our DFT code's match a calculation with all the electrons."}, "notes": ["Sites are numbered by element in the order of the structure's list, and are given only where an element's atoms differ by 0.05 e or more.", "A Bader charge is not an oxidation state: in a salt it's usually smaller, and in an alloy it also counts how the atoms share the space.", "Our own script averages the atoms' charges, and gives any maximum of the density on a bond between two like atoms of a non-metal or metalloid to those atoms.", "Electrons between the atoms, as in an electride, count as an atom's unless the density has a maximum there.", "The values leave out spin–orbit coupling.", "The remaining notes are on the crystal's structure and ground state.", "r²SCAN can give a metal moments that are too large, or that the real one lacks, and can choose the wrong order."], "values": {"mean_charges_e": {"Ni": 0.48, "Pt": -0.33, "Au": 0.01}, "charges_of_unlike_sites_e": {"Pt1": -0.45, "Pt2": -0.26}, "mean_basin_volumes_Å3": {"Ni": 9.7, "Pt": 16.6, "Au": 16.3}}, "structure": {"cell": {"a": 2.758, "c": 11.222}, "sites": [["Ni", "2g", 0, 0, 0.1566], ["Pt", "1c", 0.5, 0.5, 0], ["Pt", "2h", 0.5, 0.5, 0.3076], ["Au", "1b", 0, 0, 0.5]], "relaxed_in": "r²SCAN", "starting_structure": "a calculated one from the Alexandria database"}, "ground_state": {"method": "r²SCAN", "program": "our DFT code", "energy_above_hull_meV_per_atom": 34, "magnetic_order": "ferromagnetic"}, "run_times": {"this_property": ["Our DFT code, r²SCAN single point with Bader charges (6 atoms, 1,296 k-points, spin-polarised): 46 s on 4 vCPUs (AMD EPYC)."]}}